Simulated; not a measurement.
{"formula": "U2RhC2", "space_group": "I4/mmm", "property": "Bader charges", "method": {"name": "r²SCAN, with Bader's analysis of the density", "program": "our DFT code", "known_error": "In our tests on over 100 crystals, our DFT code's and VASP's mean charges of an element differed by 0.01 e in the median, and by about 0.3 e at most, in perchlorates, where our DFT code's match a calculation with all the electrons."}, "notes": ["A Bader charge is not an oxidation state: in a salt it's usually smaller, and in an alloy it also counts how the atoms share the space.", "Our own script averages the atoms' charges, and gives any maximum of the density on a bond between two like atoms of a non-metal or metalloid to those atoms.", "Electrons between the atoms, as in an electride, count as an atom's unless the density has a maximum there.", "The values leave out spin–orbit coupling.", "The remaining notes are on the crystal's structure and ground state.", "A partly filled 5f shell has several states in r²SCAN, and a calculation can end in one that is up to 0.1 eV per atom above the lowest, with another gap and another ranking of the magnetic orders. In our tests, r²SCAN's volumes for metals with moments on uranium ran from 4% too small to 7% too large. In our tests against measurement, r²SCAN bound uranium's carbides too weakly, by 0.05 to 0.3 eV per atom, and most where they have least carbon.", "DFT can miss strong correlation in the 5f bands of uranium, so the real states at the Fermi level may be quite different.", "r²SCAN can give a metal moments that are too large, or that the real one lacks, and can choose the wrong order."], "caution": "The crystal's structure or ground state is in some doubt; see the notes after the results.", "values": {"mean_charges_e": {"U": 1.83, "Rh": -0.57, "C": -1.55}, "mean_basin_volumes_Å3": {"U": 17.4, "Rh": 18.7, "C": 11.3}}, "structure": {"cell": {"a": 3.476, "c": 12.583}, "sites": [["U", "4e", 0, 0, 0.3541], ["Rh", "2a", 0, 0, 0], ["C", "4e", 0, 0, 0.1702]], "relaxed_in": "r²SCAN", "starting_structure": "a calculated one from the Materials Project"}, "ground_state": {"method": "r²SCAN", "program": "our DFT code", "energy_above_hull_meV_per_atom": 0, "magnetic_order": "ferromagnetic"}, "notes_on_the_results": {"notes": ["The remaining notes are on the crystal's structure and ground state.", "The ground state's moments on uranium are the spins alone, without the orbital moments that spin–orbit coupling brings. The real moments on uranium, and their order, may be quite different, and in many such metals they vanish.", "Spin–orbit coupling takes the ground state's density of states at the Fermi level from 0.71 to 1.13 per eV per atom. So large a change may come from a sharp peak, and is then unreliable."]}, "run_times": {"this_property": ["Our DFT code, r²SCAN single point with Bader charges (5 atoms, 1,176 k-points, spin-polarised): 39 s on 4 vCPUs (AMD EPYC)."]}}